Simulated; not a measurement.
{"formula": "HgSe", "space_group": "F-43m", "property": "relaxed structure and ground state", "method": {"name": "BLYP", "program": "dft", "in_general": "The crystal is relaxed with density functional theory in a plane-wave PAW code, using BLYP, a GGA functional, with spin. DFT starts from a learned potential's guess (PET-MAD or PET-OMat) where that lies near the starting structure, and from the starting structure too where the guess goes far. A few collinear magnetic orders are tried wherever a moment survives, and the relaxation keeps the starting symmetry unless such an order lowers it. All this is at 0 K, for perfectly ordered crystals, without zero-point energy, spin–orbit coupling, a Hubbard U or long-range dispersion forces."}, "values": {"volume_Å3_per_atom": 33.03, "density_g_per_cm3": 7.03, "formation_energy_eV_per_atom": -0.053, "band_gap_eV": 0.0, "magnetic_order": "none"}, "structure": {"cell": {"a": 6.417}, "sites": [["Hg", "4a", 0, 0, 0], ["Se", "4c", 0.25, 0.25, 0.25]], "relaxed_in": "BLYP", "starting_structure": "a measured one from the Crystallography Open Database", "before_relaxation": {"space_group": "F-43m", "cell": {"a": 6.072}, "sites": [["Hg", "4a", 0, 0, 0], ["Se", "4c", 0.25, 0.25, 0.25]]}}, "measured": ["Measured at an unlisted temperature: a = 6.084 Å (Earley, American Mineralogist 35, 337, 1950; COD 9000047). The relaxed volume is 17.3% larger.", "The calculation began from the structure of COD 1538962 (Inorganic Materials (USSR) 25, 198, 1989)."], "notes_on_the_results": {"notes": ["Relaxed HgSe: space group F-43m, 2 atoms in the primitive cell, 33.03 Å³ per atom, 7.03 g/cm³", "Neighbours: Hg has 4 Se at 2.78 Å [HgSe₄ tetrahedron]. Se has 4 Hg at 2.78 Å.", "Formation energy: −0.053 eV per atom, from solid Hg (space group R-3m) and trigonal Se (space group P3_121).", "Magnetism: no moments. No lower state came from starting with parallel spins.", "Band gap (BLYP): none, or under 0.05 eV, as the valence and conduction bands touch or nearly do. The density of states at the Fermi level, averaged over about 0.1 eV, is 0.02 per eV per atom."]}, "run_times": {"this_calculation": ["BLYP single point, 4 runs (2 atoms): from 1 s (9×9×9 k-mesh, light settings) to 7 s (9×9×9 k-mesh, spin-polarised, light settings) on 4 vCPUs (Intel Xeon), summing to 13 s.", "BLYP relaxation, 2 runs (2 atoms): 16 s (12×12×12 k-mesh, 5 steps) and 19 s (15×15×15 k-mesh, 4 steps) on 4 vCPUs (Intel Xeon).", "BLYP single point with band energies, 3 runs (2 atoms, 9×9×9 k-mesh): from 2 s (bands at 2 k-points) to 8 s (bands at 345 k-points) on 4 vCPUs (Intel Xeon), summing to 13 s.", "Together these used 4.1 vCPU-minutes."]}}